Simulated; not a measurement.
{"series": "Ions by the loss of Me-amd from Zn(Me-amd)X, in the gas", "what_changes": "the ligand X", "about": "These values are gathered from the members' own records, and the series may have further members that aren't given here. A pair of members is compared in the methods that have both. The methods disagree on it if two put it in opposite orders, each by more than any stated margin, and it's otherwise too close to tell if one is within that margin. Signs are counted likewise. A percentage is null where the mean size is within the margin. Agreement between methods doesn't show that they're right.", "quantities": [{"quantity": "the threshold at 0 K of dissociative attachment, with the electron on what is lost, in eV", "methods_and_checks": ["A threshold is the least energy that an electron has to bring for the parts at rest, with no barrier or resonance calculated, and a negative one means that the step gives out energy. Single points in PySCF, in a triple-zeta basis with diffuse functions (quadruple zeta for CCSD(T)), on ωB97X-D3(BJ) structures, with a shared spin–orbit shift and, unless the value is vertical, zero-point energy. A member may never have been made. Each ion has the lowest form that any start reached. Other isomers weren't searched for, and may lie lower. Thresholds of attachment aren't checked against measurements."], "members": [{"member": "e⁻ + ZnMe(Me-amd) → ZnMe + Me-amd⁻ (X = Me)", "ωB97M-V": 1.98, "PBE0-D3(BJ)": 1.95, "r²SCAN-D4": 1.89, "B2GP-PLYP-D3(BJ)": 2.0}, {"member": "e⁻ + ZnCl(Me-amd) → ZnCl + Me-amd⁻ (X = Cl)", "ωB97M-V": 2.01, "PBE0-D3(BJ)": 1.99, "r²SCAN-D4": 1.94, "B2GP-PLYP-D3(BJ)": 2.05}, {"member": "e⁻ + Zn(OH)(Me-amd) → Zn(OH) + Me-amd⁻ (X = OH, hydroxo)", "ωB97M-V": 1.95, "PBE0-D3(BJ)": 1.93, "r²SCAN-D4": 1.86, "B2GP-PLYP-D3(BJ)": 1.98}, {"member": "e⁻ + Zn(Me-amd)2 → Zn(Me-amd) + Me-amd⁻ (X = Me-amd, N,N'-dimethylacetamidinato)", "ωB97M-V": 2.02, "PBE0-D3(BJ)": 2.0, "r²SCAN-D4": 1.92, "B2GP-PLYP-D3(BJ)": 2.05}], "agreement": {"margin": 0.05, "all methods": {"on_each_member's_sign": {"agree": 4, "disagree": 0}, "on_each_pair's_order": {"agree": 2, "disagree": 0, "too_close_to_tell": 4}}, "PBE0-D3(BJ) against ωB97M-V": {"on_each_member's_sign": {"agree": 4, "disagree": 0}, "on_each_pair's_order": {"agree": 2, "disagree": 0, "too_close_to_tell": 4}, "mean_difference": -0.0225, "mean_absolute_difference_as_percent_of_the_mean_size": 1.1, "mean_absolute_difference_in_changes_between_members_as_percent_of_their_mean_size": null}, "r²SCAN-D4 against ωB97M-V": {"on_each_member's_sign": {"agree": 4, "disagree": 0}, "on_each_pair's_order": {"agree": 2, "disagree": 0, "too_close_to_tell": 4}, "mean_difference": -0.0875, "mean_absolute_difference_as_percent_of_the_mean_size": 4.4, "mean_absolute_difference_in_changes_between_members_as_percent_of_their_mean_size": null}, "B2GP-PLYP-D3(BJ) against ωB97M-V": {"on_each_member's_sign": {"agree": 4, "disagree": 0}, "on_each_pair's_order": {"agree": 2, "disagree": 0, "too_close_to_tell": 4}, "mean_difference": 0.03, "mean_absolute_difference_as_percent_of_the_mean_size": 1.5, "mean_absolute_difference_in_changes_between_members_as_percent_of_their_mean_size": null}}}, {"quantity": "the threshold at 0 K of dissociative ionisation, in eV", "methods_and_checks": ["A threshold is the least energy that an electron has to bring for the parts at rest, with no barrier or resonance calculated, and a negative one means that the step gives out energy. Single points in PySCF, in a triple-zeta basis with diffuse functions (quadruple zeta for CCSD(T)), on ωB97X-D3(BJ) structures, with a shared spin–orbit shift and, unless the value is vertical, zero-point energy. A member may never have been made. Each ion has the lowest form that any start reached. Other isomers weren't searched for, and may lie lower. The check that follows covers only the members that are marked as within it. On 16 measured thresholds of dissociative ionisation (of halomethanes, three hydrides and three carbonyls), ωB97M-V is off by a mean of 0.25 eV (2.1%), which passes the limit of 3% that was set beforehand, as do its trends."], "members": [{"member": "e⁻ + ZnMe(Me-amd) → ZnMe⁺ + Me-amd + 2 e⁻ (X = Me)", "ωB97M-V": 10.91, "PBE0-D3(BJ)": 10.82, "r²SCAN-D4": 10.9, "B2GP-PLYP-D3(BJ)": 11.01}, {"member": "e⁻ + ZnCl(Me-amd) → ZnCl⁺ + Me-amd + 2 e⁻ (X = Cl)", "ωB97M-V": 12.57, "PBE0-D3(BJ)": 12.53, "r²SCAN-D4": 12.64, "B2GP-PLYP-D3(BJ)": 12.75}, {"member": "e⁻ + Zn(OH)(Me-amd) → Zn(OH)⁺ + Me-amd + 2 e⁻ (X = OH, hydroxo)", "ωB97M-V": 12.28, "PBE0-D3(BJ)": 12.22, "r²SCAN-D4": 12.29, "B2GP-PLYP-D3(BJ)": 12.41}, {"member": "e⁻ + Zn(Me-amd)2 → Zn(Me-amd)⁺ + Me-amd + 2 e⁻ (X = Me-amd, N,N'-dimethylacetamidinato)", "ωB97M-V": 10.24, "PBE0-D3(BJ)": 10.12, "r²SCAN-D4": 10.15, "B2GP-PLYP-D3(BJ)": 10.33}], "agreement": {"margin": 0.05, "all methods": {"on_each_member's_sign": {"agree": 4, "disagree": 0}, "on_each_pair's_order": {"agree": 6, "disagree": 0}}, "PBE0-D3(BJ) against ωB97M-V": {"on_each_member's_sign": {"agree": 4, "disagree": 0}, "on_each_pair's_order": {"agree": 6, "disagree": 0}, "mean_difference": -0.0775, "mean_absolute_difference_as_percent_of_the_mean_size": 0.7, "mean_absolute_difference_in_changes_between_members_as_percent_of_their_mean_size": 3.2}, "r²SCAN-D4 against ωB97M-V": {"on_each_member's_sign": {"agree": 4, "disagree": 0}, "on_each_pair's_order": {"agree": 6, "disagree": 0}, "mean_difference": -0.005, "mean_absolute_difference_as_percent_of_the_mean_size": 0.4, "mean_absolute_difference_in_changes_between_members_as_percent_of_their_mean_size": 6.0}, "B2GP-PLYP-D3(BJ) against ωB97M-V": {"on_each_member's_sign": {"agree": 4, "disagree": 0}, "on_each_pair's_order": {"agree": 6, "disagree": 0}, "mean_difference": 0.125, "mean_absolute_difference_as_percent_of_the_mean_size": 1.1, "mean_absolute_difference_in_changes_between_members_as_percent_of_their_mean_size": 3.6}}}, {"quantity": "the threshold at 0 K of dissociative attachment, with the electron on what remains, in eV", "methods_and_checks": ["A threshold is the least energy that an electron has to bring for the parts at rest, with no barrier or resonance calculated, and a negative one means that the step gives out energy. Single points in PySCF, in a triple-zeta basis with diffuse functions (quadruple zeta for CCSD(T)), on ωB97X-D3(BJ) structures, with a shared spin–orbit shift and, unless the value is vertical, zero-point energy. A member may never have been made. Each ion has the lowest form that any start reached. Other isomers weren't searched for, and may lie lower. Thresholds of attachment aren't checked against measurements."], "members": [{"member": "e⁻ + ZnMe(Me-amd) → ZnMe⁻ + Me-amd (X = Me)", "ωB97M-V": 2.85, "PBE0-D3(BJ)": 2.77, "r²SCAN-D4": 2.73, "B2GP-PLYP-D3(BJ)": 3.01}, {"member": "e⁻ + ZnCl(Me-amd) → ZnCl⁻ + Me-amd (X = Cl)", "ωB97M-V": 1.54, "PBE0-D3(BJ)": 1.5, "r²SCAN-D4": 1.46, "B2GP-PLYP-D3(BJ)": 1.73}, {"member": "e⁻ + Zn(OH)(Me-amd) → Zn(OH)⁻ + Me-amd (X = OH, hydroxo)", "ωB97M-V": 2.07, "PBE0-D3(BJ)": 2.03, "r²SCAN-D4": 1.96, "B2GP-PLYP-D3(BJ)": 2.25}, {"member": "e⁻ + Zn(Me-amd)2 → Zn(Me-amd)⁻ (rearranged) + Me-amd (X = Me-amd, N,N'-dimethylacetamidinato)", "note": "Zn(Me-amd)⁻ has 1 stretched or broken Zn–N bond (4.43 Å). So this value isn't comparable with an intact ion's.", "ωB97M-V": 2.34, "PBE0-D3(BJ)": 2.29, "r²SCAN-D4": 2.21, "B2GP-PLYP-D3(BJ)": 2.49}], "agreement": {"margin": 0.05, "all methods": {"on_each_member's_sign": {"agree": 4, "disagree": 0}, "on_each_pair's_order": {"agree": 6, "disagree": 0}}, "PBE0-D3(BJ) against ωB97M-V": {"on_each_member's_sign": {"agree": 4, "disagree": 0}, "on_each_pair's_order": {"agree": 6, "disagree": 0}, "mean_difference": -0.0525, "mean_absolute_difference_as_percent_of_the_mean_size": 2.4, "mean_absolute_difference_in_changes_between_members_as_percent_of_their_mean_size": 3.1}, "r²SCAN-D4 against ωB97M-V": {"on_each_member's_sign": {"agree": 4, "disagree": 0}, "on_each_pair's_order": {"agree": 6, "disagree": 0}, "mean_difference": -0.11, "mean_absolute_difference_as_percent_of_the_mean_size": 5.0, "mean_absolute_difference_in_changes_between_members_as_percent_of_their_mean_size": 3.8}, "B2GP-PLYP-D3(BJ) against ωB97M-V": {"on_each_member's_sign": {"agree": 4, "disagree": 0}, "on_each_pair's_order": {"agree": 6, "disagree": 0}, "mean_difference": 0.17, "mean_absolute_difference_as_percent_of_the_mean_size": 7.7, "mean_absolute_difference_in_changes_between_members_as_percent_of_their_mean_size": 3.3}}}]}